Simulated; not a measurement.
{"formula": "TlSiF5", "space_group": "Imm2", "property": "electric field gradients and quadrupole couplings", "method": {"name": "r²SCAN", "program": "dft", "known_error": "In our tests on 74 crystals, 83 quadrupole couplings of various elements lay typically 10% from the measured ones, and within 25% four times in five, though small ones can be far off."}, "notes": ["The gradients are for atoms at rest. Vzz is the tensor's principal value of largest size. A site's number counts its element's sites in the structure's order.", "Spin–orbit coupling is left out, which can move the gradients at and beside Tl. In our tests it moved some heavy elements' by next to nothing, and Bi's in Bi₂Se₃ by over half.", "We haven't compared a gradient at Tl with measurement, so the known error doesn't cover it.", "The remaining notes are on the crystal's structure and ground state.", "Without spin–orbit coupling, the gap in r²SCAN of a halide of Tl or Pb is typically about 10% too narrow.", "With spin–orbit coupling a gap in r²SCAN is usually too narrow, so it needn't be nearer the real one than the gap without."], "caution": "Some of these results are doubtful; see the notes after them.", "structure": {"cell": {"a": 6.275, "b": 8.408, "c": 4.895}, "sites": [["Tl", "2a", 0, 0, 0], ["Si", "2b", 0, 0.5, 0.0177], ["F", "2b", 0, 0.5, 0.3475], ["F", "4c", 0.2329, 0, 0.5145], ["F", "4d", 0, 0.3306, 0.8613]], "relaxed_in": "r²SCAN", "starting_structure": "a calculated one from the Alexandria database"}, "values": {"sites": {"Tl": {"Vzz_1e21_V_per_m2": -7.09, "asymmetry": 0.08}, "Si": {"Vzz_1e21_V_per_m2": -0.86, "asymmetry": 0.99}, "F1": {"Vzz_1e21_V_per_m2": 11.3, "asymmetry": 0.44, "Vzz_axis": "along c (towards a neighbouring Si)"}, "F2": {"Vzz_1e21_V_per_m2": 11.1, "asymmetry": 0.24, "Vzz_axis": "along a (towards a neighbouring Si)"}, "F3": {"Vzz_1e21_V_per_m2": 12.0, "asymmetry": 0.6, "Vzz_axis": "towards a neighbouring Si"}}}, "ground_state": {"method": "r²SCAN", "program": "dft", "energy_above_hull_meV_per_atom": 38, "magnetic_order": "none"}, "notes_on_the_results": {"notes": ["By Löwdin's projections, F1's p orbital along the axis of Vzz holds 1.79 electrons, and the two across it 1.92 each on average; F2's p orbital along the axis of Vzz holds 1.79 electrons, and the two across it 1.93 each on average; F3's p orbital along the axis of Vzz holds 1.78 electrons, and the two across it 1.93 each on average. These counts move charge from anions to cations, so they compare only between sites with like neighbours, and to about 0.03 electron. In our tests an imbalance of under 0.2 electron followed the gradient poorly.", "Where the asymmetry is near 1, Vzz's sign and axis say little."]}, "run_times": {"this_property": ["r²SCAN single point with electric field gradients (7 atoms, 360 k-points): 15 s on 4 vCPUs (Intel Xeon).", "r²SCAN single point (7 atoms, 360 k-points): 15 s on 4 vCPUs (Intel Xeon).", "Together these used 2.0 vCPU-minutes."]}}